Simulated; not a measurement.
{"formula": "Sc2PtGe2", "space_group": "P4/mbm", "property": "optical response and colour of a metal", "method": {"name": "r²SCAN", "program": "dft", "known_error": "In our tests on 21 metals, its reflectance near 633 nm missed the measured one by 4 percentage points in the median, but by 19 to 28 in copper, TiN and AuAl₂, and in an earlier test by 38 in VN."}, "notes": ["The spectrum is that of independent particles, without local fields or spin–orbit coupling. The free electrons' damping isn't calculated, but taken as 0.1 eV. The transitions between bands are smeared by 0.1 eV, and their lifetimes, which would smooth peaks and dips, are left out.", "A reflectance is a flat surface's at normal incidence, and the colour is that of its mirror reflection in daylight. They and ε are means over polarisations. The film is free-standing and has that mean ε, and the sunlight is AM1.5G. The sphere is far smaller than the wavelength, and a value for a range is a mean over photon energy. The dip is the lowest clear local minimum from 390 to 750 nm, and its place is only rough.", "The lowest plasmon is taken as the first energy at which ε₁ rises through zero with an ε₂ under 2, or under 5 if that zero is sharp. The strongest peak of energy loss can lie far higher. Over 8 eV ε₁ often grazes zero, so the plasmon can be many eV wide, and another zero could have counted. Its energy hasn't been tested against measurement."], "structure": {"cell": {"a": 6.485, "c": 4.202}, "sites": [["Sc", "4g", 0.1702, 0.6702, 0], ["Pt", "2b", 0, 0, 0.5], ["Ge", "4h", 0.3625, 0.8625, 0.5]], "relaxed_in": "r²SCAN", "starting_structure": "a calculated one from the Alexandria database"}, "values": {"unscreened_plasma_energy_of_free_electrons_eV": 2.24, "least_unscreened_plasma_energy_over_polarisations_eV": 1.88, "polarisation_of_plasmon_and_onset": "along c", "lowest_plasmon_eV": 15.89, "interband_onset_eV": null, "reflectance_percent": {"450 nm": 45, "550 nm": 45, "633 nm": 45, "650 nm": 45}, "permittivity_at_633_nm": {"ε1": 9.2, "ε2": 15}, "dip_in_reflectance": {"wavelength_nm": 630, "reflectance_percent": 45}, "interband_ε2": {"0.5 eV": 42, "0.75 eV": 21, "1 eV": 19, "1.25 eV": 22, "1.5 eV": 19, "2 eV": 15, "3 eV": 19, "5 eV": 11}, "colour_CIELAB": {"L*": 73, "a*": 0, "b*": 0, "C*": 0}, "sunlight_absorbed_by_an_opaque_piece_percent": 52, "daylight_through_a_10_nm_film_percent": 26, "width_of_hyperbolic_range_eV": 0.0, "absorption_of_a_small_sphere_in_water_um2_per_um3": {"400 to 700 nm": 12, "700 to 1350 nm": 5.1}, "mean_interband_ε2_from_800_to_2500_nm": 22}, "ground_state": {"method": "r²SCAN", "program": "dft", "energy_above_hull_meV_per_atom": 32, "magnetic_order": "none"}, "notes_on_the_results": {"notes": ["The free electrons' plasma energy is 2.24 eV (1.9 across c and 2.8 along c). The plasmon is given for light polarised along c, where the crystal conducts best. That polarisation's ε₁ first rises through zero at 0.74 eV, but with an ε₂ of 20 that is too damped to count as a plasmon. The lowest zero that is sharp, or has little loss, is the plasmon at 15.89 eV.", "Up to 8 eV, the mean ε₂ of the transitions between bands has a local peak of 13 at 4.4 eV. For light polarised along c, the ε₂ of the transitions between bands is already over 1 at 0.3 eV, the lowest energy that is looked at, so no onset is given. A clear window, in which it stays under 1 just above the plasmon, is looked for only where the plasmon lies under 5 eV.", "At 633 nm, depending on the polarisation, it reflects 46% across c and 43% along c, a contrast of 3 points.", "The absorption of a small sphere of it in water has no strong, clear peak between 0.5 and 5 eV, but rises to 41 μm² per μm³ by 5 eV. The sphere's plasmon needs ε₁ near −3.5 and a small ε₂.", "From 5.05 eV to 5.89 eV, ε₁ is negative for one polarisation and positive for another, and that is the widest of several such stretches. But to count as hyperbolic it has to be larger in size than ε₂ in both, and no such range is 0.05 eV wide. Within that stretch it comes nearest at 5.76 eV, where ε is −2.7 + 10i across c and 1.3 + 9.7i along c."]}, "run_times": {"this_property": ["r²SCAN single point with independent-particle optics (10 atoms, 320 k-points, 80-point k-mesh for the optics, 153 bands, k·p interpolation between the k-points): 78 s on 4 vCPUs (AMD EPYC)."]}}